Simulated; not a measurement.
{"formula": "Ta3Nb2Fe2", "space_group": "I4/mmm", "property": "plasma frequency and Fermi velocity", "method": {"name": "r²SCAN", "program": "The DFT code and BoltzTraP2 26.3.1", "known_error": "In our tests on 28 metals, its plasma frequencies missed the measured ones by 13% in the median and were mostly too high, most of all in the magnets Fe and FeSn, at 1.7 and 2.6 times the measured."}, "notes": ["BoltzTraP2 interpolated the bands from 456 irreducible k-points. The sums over the Fermi surface are at 300 K, without spin–orbit coupling. The plasma frequency is Drude's, unscreened. All electrons are taken to have one mean free path λ, which isn't calculated. Correlations that make electrons heavier are left out.", "These are the figures of the magnetic order that is given, and can change much with that order.", "The remaining notes are on the crystal's structure and ground state.", "r²SCAN puts the magnetic metals Cr, Fe and Co too low in energy beside many of their compounds, so one that has been made can seem unstable, most of all where that element is among its competing phases.", "r²SCAN can give a metal moments that are too large, or that the real one lacks, and can choose the wrong order."], "values": {"plasma_frequency_eV": 4.13, "rms_fermi_velocity_1e5_m_per_s": 3.97, "resistivity_times_mean_free_path_1e-16_ohm_m2": 12.3, "lowest_plasma_frequency_eV": 2.76, "highest_plasma_frequency_eV": 4.67, "resistivity_times_mean_free_path_along_best_axis_1e-16_ohm_m2": 9.77, "resistivity_times_mean_free_path_along_worst_axis_1e-16_ohm_m2": 24.9}, "structure": {"cell": {"a": 3.172, "c": 22.163}, "sites": [["Ta", "2a", 0, 0, 0], ["Ta", "4e", 0, 0, 0.1343], ["Nb", "4e", 0, 0, 0.2869], ["Fe", "4e", 0, 0, 0.434]], "relaxed_in": "r²SCAN", "starting_structure": "a calculated one from the Alexandria database"}, "ground_state": {"method": "r²SCAN", "program": "dft", "energy_above_hull_meV_per_atom": 50, "magnetic_order": "antiferromagnetic"}, "notes_on_the_results": {"notes": ["The plasma frequency is 4.67 eV in the ab plane and 2.76 along c, with a root mean square of 4.13. On their own k-mesh, these sums have 0.66 states per eV and atom at the Fermi level.", "The resistivity times λ is 9.77 × 10⁻¹⁶ Ω m² in the ab plane and 24.9 along c, with a harmonic mean of 12.3."]}, "run_times": {"this_property": ["r²SCAN single point with band energies, 5 runs (7 atoms, 1,024 k-points, spin-polarised): from 18 s (bands at 198 k-points) to 35 s (bands at 456 k-points) on 16 vCPUs (AMD EPYC), summing to 2.2 min.", "BoltzTraP2, band interpolation and Boltzmann transport, 3 runs (7 atoms, 12 bands): from 5 s (72 irreducible k-points) to 7 s (456 irreducible k-points) on 4 vCPUs (Intel Xeon), summing to 18 s.", "Together these used 37 vCPU-minutes."]}}